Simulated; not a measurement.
{"material": "Al₀.₄₃₇₅Ga₀.₅₆₂₅N/Al₀.₀₆₂₅Ga₀.₉₃₇₅N on GaN(10−10)", "family": "junctions of wurtzite nitrides and oxides", "design": {"substrate": "GaN", "face": "10-10", "first": "Al0.4375Ga0.5625N", "second": "Al0.0625Ga0.9375N"}, "junction": "Al₀.₄₃₇₅Ga₀.₅₆₂₅N/Al₀.₀₆₂₅Ga₀.₉₃₇₅N on GaN(10−10)", "substrate": "GaN", "face": "10-10", "method": "VASP. Each layer is strained to the substrate's lattice and relaxed in r²SCAN+rVV10. Its band edges are HSE06's, plus the shift that spin–orbit coupling gives the valence edge in r²SCAN. A superlattice of the two, relaxed in r²SCAN, lines them up. An alloy's conduction edge is the centre of its lowest unfolded valley.", "check_against_measurements": {"summary": "Against ten measured wurtzite junctions, all with GaN or ZnO as one side, changes in the barrier for holes were worse than predicting none. That comes from ScAlN on GaN, which missed a second-hand value (Jin et al., 2020, as quoted by Lonergan et al., 2026) by 0.79 eV. Our DFT code gives the same barrier within 0.01, and the cause is unchecked. Scandium was left out of these rules after that was seen. The other nine missed by 0.07 on average, where their measured barriers average only 0.11 and none is over 0.25, so they miss the bar too. Of four barriers for electrons, two came out at about half the measured value, and one at over twice it. Larger barriers are unchecked, and the gaps weren't scored.", "properties": {"barrier for electrons": {"bar": "missed, with only four measured junctions against the six needed, which were 0.18 eV off on barriers that average 0.33", "least_change_taken_as_resolved": "0.35 eV"}, "barrier for holes": {"bar": "missed, with an error in a change of 0.25 eV, or 0.09 without one junction with scandium, where predicting no change has 0.17 and the bar is half of that", "least_change_taken_as_resolved": "0.35 eV"}}, "failed": {"barrier for holes, counting one junction with scandium, which was then left out of the family": "an error in a change of 0.25 eV, against a bar of 0.09 and 0.17 for predicting no change"}}, "limits": "The atoms are at rest and the interfaces abrupt. Each layer is taken as coherent and uniform, whether or not it could be grown so. This method's gaps are mostly too small, by up to about 0.3 eV in cubic III–V compounds, 0.5 in cubic II–VI ones and 0.9 in ZnO, so it can close a narrow gap that is really open. An alloy's small cell can split its top valence bands without any strain, which lifts its valence edge. The small cell also mixes the valleys, so the conduction edge can lie 0.3 eV above the cell's lowest level, and is then uncertain by about 0.1.", "definition": "A barrier is the step in energy that a carrier meets in passing from the first layer into the second, as the mean of the superlattice's two interfaces. For electrons it is the second layer's conduction edge less the first's, and for holes the first layer's valence edge less the second's.", "barriers_eV": {"HSE06": {"electrons": -0.376, "holes": -0.212}, "HSE06 with spin–orbit coupling": {"electrons": -0.376, "holes": -0.212}}, "alignment_as_calculated": "of type I, with both carriers in the second layer, though its smaller barrier is near enough to zero for the method's error to change the type", "first_layer": {"material": "Al0.4375Ga0.5625N", "cell": "one special quasirandom structure of 32 atoms", "unstrained_a_by_Vegards_law_A": 3.147, "mean_strain_in_plane_percent": 1.46, "strain_along_growth_axis_percent": -0.86, "mean_tensile_stress_in_plane_GPa": 5.8, "mean_bond_lengths_A": {"Al–N": 1.906, "Ga–N": 1.957}, "band_gap_eV": {"HSE06": 3.91, "HSE06 with spin–orbit coupling": 3.911}, "HSE06_valleys_above_conduction_edge_eV": {"Γ": [0.0], "U": [1.65, 1.59, 1.66], "K": [2.19], "M": [2.68, 2.4, 2.69]}, "r2SCAN_splitting_of_top_two_valence_bands_by_strain_and_the_cells_low_symmetry_eV": 0.127, "structure_before_relaxing": {"cell_A": [[10.362, 0.0, 0.0], [0.0, 6.364, 0.0], [0.0, -3.182, 5.404]], "symbols": ["Al", "N", "Al", "N", "Al", "N", "Al", "N", "Ga", "N", "Ga", "N", "Ga", "N", "Al", "N", "Ga", "N", "Ga", "N", "Ga", "N", "Ga", "N", "Al", "N", "Ga", "N", "Ga", "N", "Al", "N"], "positions_A": [[1.295, 0.0, 1.801], [3.238, 0.0, 1.801], [3.886, 1.591, 0.901], [0.648, 1.591, 0.901], [1.295, -1.591, 4.503], [3.238, -1.591, 4.503], [3.886, 0.0, 3.602], [0.648, 0.0, 3.602], [1.295, 3.182, 1.801], [3.238, 3.182, 1.801], [3.886, 4.773, 0.901], [0.648, 4.773, 0.901], [1.295, 1.591, 4.503], [3.238, 1.591, 4.503], [3.886, 3.182, 3.602], [0.648, 3.182, 3.602], [6.476, 0.0, 1.801], [8.419, 0.0, 1.801], [9.067, 1.591, 0.901], [5.829, 1.591, 0.901], [6.476, -1.591, 4.503], [8.419, -1.591, 4.503], [9.067, 0.0, 3.602], [5.829, 0.0, 3.602], [6.476, 3.182, 1.801], [8.419, 3.182, 1.801], [9.067, 4.773, 0.901], [5.829, 4.773, 0.901], [6.476, 1.591, 4.503], [8.419, 1.591, 4.503], [9.067, 3.182, 3.602], [5.829, 3.182, 3.602]]}, "structure_after_relaxing": {"cell_A": [[10.362, 0.0, 0.0], [0.0, 6.364, 0.0], [0.0, -3.182, 5.404]], "symbols": ["Al", "N", "Al", "N", "Al", "N", "Al", "N", "Ga", "N", "Ga", "N", "Ga", "N", "Al", "N", "Ga", "N", "Ga", "N", "Ga", "N", "Ga", "N", "Al", "N", "Ga", "N", "Ga", "N", "Al", "N"], "positions_A": [[1.313, 0.004, 1.8], [3.228, 0.035, 1.809], [3.868, 1.59, 0.9], [0.694, 1.557, 0.89], [1.31, -1.597, 4.5], [3.24, -1.597, 4.494], [3.854, -0.005, 3.604], [0.705, -0.036, 3.595], [1.307, 3.18, 1.805], [3.271, 3.148, 1.814], [3.887, 4.775, 0.907], [0.678, 4.808, 0.932], [1.305, 1.602, 4.494], [3.276, 1.597, 4.454], [3.881, 3.188, 3.605], [0.614, 3.222, 3.63], [6.456, 0.008, 1.803], [8.415, 0.004, 1.794], [9.077, 1.593, 0.902], [5.786, 1.627, 0.929], [6.457, -1.592, 4.501], [8.429, -1.624, 4.473], [9.091, -0.006, 3.606], [5.762, -0.002, 3.615], [6.459, 3.174, 1.806], [8.385, 3.175, 1.83], [9.064, 4.767, 0.907], [5.854, 4.738, 0.931], [6.466, 1.591, 4.491], [8.444, 1.621, 4.468], [9.063, 3.185, 3.598], [5.79, 3.184, 3.575]]}}, "second_layer": {"material": "Al0.0625Ga0.9375N", "cell": "one special quasirandom structure of 32 atoms", "unstrained_a_by_Vegards_law_A": 3.177, "mean_strain_in_plane_percent": 0.2, "strain_along_growth_axis_percent": -0.16, "mean_tensile_stress_in_plane_GPa": 0.8, "mean_bond_lengths_A": {"Al–N": 1.897, "Ga–N": 1.948}, "band_gap_eV": {"HSE06": 3.323, "HSE06 with spin–orbit coupling": 3.323}, "HSE06_valleys_above_conduction_edge_eV": {"Γ": [0.0], "U": [2.1, 2.09, 2.1], "K": [2.95], "M": [3.07, 3.01, 3.07]}, "r2SCAN_splitting_of_top_two_valence_bands_by_strain_and_the_cells_low_symmetry_eV": 0.019, "structure_before_relaxing": {"cell_A": [[10.362, 0.0, 0.0], [0.0, 6.364, 0.0], [0.0, -3.182, 5.496]], "symbols": ["Al", "N", "Ga", "N", "Ga", "N", "Ga", "N", "Ga", "N", "Ga", "N", "Ga", "N", "Ga", "N", "Ga", "N", "Ga", "N", "Ga", "N", "Ga", "N", "Ga", "N", "Ga", "N", "Ga", "N", "Ga", "N"], "positions_A": [[1.295, 0.0, 1.832], [3.238, 0.0, 1.832], [3.886, 1.591, 0.916], [0.648, 1.591, 0.916], [1.295, -1.591, 4.58], [3.238, -1.591, 4.58], [3.886, 0.0, 3.664], [0.648, 0.0, 3.664], [1.295, 3.182, 1.832], [3.238, 3.182, 1.832], [3.886, 4.773, 0.916], [0.648, 4.773, 0.916], [1.295, 1.591, 4.58], [3.238, 1.591, 4.58], [3.886, 3.182, 3.664], [0.648, 3.182, 3.664], [6.476, 0.0, 1.832], [8.419, 0.0, 1.832], [9.067, 1.591, 0.916], [5.829, 1.591, 0.916], [6.476, -1.591, 4.58], [8.419, -1.591, 4.58], [9.067, 0.0, 3.664], [5.829, 0.0, 3.664], [6.476, 3.182, 1.832], [8.419, 3.182, 1.832], [9.067, 4.773, 0.916], [5.829, 4.773, 0.916], [6.476, 1.591, 4.58], [8.419, 1.591, 4.58], [9.067, 3.182, 3.664], [5.829, 3.182, 3.664]]}, "structure_after_relaxing": {"cell_A": [[10.362, 0.0, 0.0], [0.0, 6.364, 0.0], [0.0, -3.182, 5.494]], "symbols": ["Al", "N", "Ga", "N", "Ga", "N", "Ga", "N", "Ga", "N", "Ga", "N", "Ga", "N", "Ga", "N", "Ga", "N", "Ga", "N", "Ga", "N", "Ga", "N", "Ga", "N", "Ga", "N", "Ga", "N", "Ga", "N"], "positions_A": [[1.287, 0.0, 1.831], [3.186, -0.0, 1.83], [3.873, 1.585, 0.92], [0.671, 1.556, 0.938], [1.29, -1.59, 4.579], [3.242, -1.591, 4.577], [3.873, -0.0, 3.656], [0.671, 0.0, 3.624], [1.29, 3.182, 1.829], [3.242, 3.182, 1.83], [3.873, 4.779, 0.92], [0.671, 4.808, 0.938], [1.29, 1.59, 4.579], [3.242, 1.591, 4.577], [3.882, 3.182, 3.663], [0.65, 3.182, 3.664], [6.473, 0.0, 1.831], [8.422, -0.0, 1.83], [9.073, 1.588, 0.918], [5.827, 1.589, 0.919], [6.472, -1.589, 4.579], [8.428, -1.588, 4.579], [9.073, -0.0, 3.661], [5.827, 0.0, 3.662], [6.472, 3.182, 1.829], [8.428, 3.182, 1.826], [9.073, 4.776, 0.918], [5.827, 4.775, 0.919], [6.472, 1.589, 4.579], [8.428, 1.588, 4.579], [9.063, 3.182, 3.663], [5.836, 3.182, 3.664]]}}, "superlattice_before_relaxing": {"cell_A": [[10.362, 0.0, 0.0], [0.0, 6.364, 0.0], [0.0, 0.0, 21.796]], "symbols": ["Al", "N", "Al", "N", "Al", "N", "Al", "N", "Ga", "N", "Ga", "N", "Ga", "N", "Al", "N", "Ga", "N", "Ga", "N", "Ga", "N", "Ga", "N", "Al", "N", "Ga", "N", "Ga", "N", "Al", "N", "Al", "N", "Al", "N", "Al", "N", "Al", "N", "Ga", "N", "Ga", "N", "Ga", "N", "Al", "N", "Ga", "N", "Ga", "N", "Ga", "N", "Ga", "N", "Al", "N", "Ga", "N", "Ga", "N", "Al", "N", "Al", "N", "Ga", "N", "Ga", "N", "Ga", "N", "Ga", "N", "Ga", "N", "Ga", "N", "Ga", "N", "Ga", "N", "Ga", "N", "Ga", "N", "Ga", "N", "Ga", "N", "Ga", "N", "Ga", "N", "Ga", "N", "Al", "N", "Ga", "N", "Ga", "N", "Ga", "N", "Ga", "N", "Ga", "N", "Ga", "N", "Ga", "N", "Ga", "N", "Ga", "N", "Ga", "N", "Ga", "N", "Ga", "N", "Ga", "N", "Ga", "N", "Ga", "N"], "positions_A": [[1.313, 0.004, 1.8], [3.228, 0.035, 1.809], [3.868, 1.59, 0.9], [0.694, 1.557, 0.89], [1.31, 4.767, 4.5], [3.24, 4.767, 4.494], [3.854, 6.359, 3.604], [0.705, 6.328, 3.595], [1.307, 3.18, 1.805], [3.271, 3.148, 1.814], [3.887, 4.775, 0.907], [0.678, 4.808, 0.932], [1.305, 1.602, 4.494], [3.276, 1.597, 4.454], [3.881, 3.188, 3.605], [0.614, 3.222, 3.63], [6.456, 0.008, 1.803], [8.415, 0.004, 1.794], [9.077, 1.593, 0.902], [5.786, 1.627, 0.929], [6.457, 4.772, 4.501], [8.429, 4.74, 4.473], [9.091, 6.358, 3.606], [5.762, 6.362, 3.615], [6.459, 3.174, 1.806], [8.385, 3.175, 1.83], [9.064, 4.767, 0.907], [5.854, 4.738, 0.931], [6.466, 1.591, 4.491], [8.444, 1.621, 4.468], [9.063, 3.185, 3.598], [5.79, 3.184, 3.575], [1.313, 3.186, 7.204], [3.228, 3.217, 7.212], [3.868, 4.772, 6.304], [0.694, 4.739, 6.294], [1.31, 1.585, 9.903], [3.24, 1.585, 9.897], [3.854, 3.177, 9.008], [0.705, 3.146, 8.999], [1.307, 6.362, 7.209], [3.271, 6.33, 7.218], [3.887, 1.593, 6.311], [0.678, 1.626, 6.336], [1.305, 4.784, 9.898], [3.276, 4.779, 9.858], [3.881, 0.006, 9.009], [0.614, 0.04, 9.034], [6.456, 3.19, 7.207], [8.415, 3.186, 7.198], [9.077, 4.775, 6.306], [5.786, 4.809, 6.333], [6.457, 1.59, 9.905], [8.429, 1.558, 9.877], [9.091, 3.176, 9.01], [5.762, 3.18, 9.019], [6.459, 6.356, 7.21], [8.385, 6.357, 7.234], [9.064, 1.585, 6.311], [5.854, 1.556, 6.335], [6.466, 4.773, 9.895], [8.444, 4.803, 9.872], [9.063, 0.003, 9.002], [5.79, 0.002, 8.979], [1.287, -0.0, 12.639], [3.186, -0.0, 12.638], [3.873, 1.585, 11.728], [0.671, 1.556, 11.745], [1.29, 4.774, 15.386], [3.242, 4.773, 15.384], [3.873, -0.0, 14.464], [0.671, -0.0, 14.432], [1.29, 3.182, 12.637], [3.242, 3.182, 12.637], [3.873, 4.779, 11.728], [0.671, 4.808, 11.745], [1.29, 1.59, 15.386], [3.242, 1.591, 15.384], [3.882, 3.182, 14.471], [0.65, 3.182, 14.472], [6.473, 0.0, 12.639], [8.422, 6.364, 12.638], [9.073, 1.588, 11.726], [5.827, 1.589, 11.726], [6.472, 4.775, 15.387], [8.428, 4.776, 15.386], [9.073, 6.364, 14.468], [5.827, -0.0, 14.47], [6.472, 3.182, 12.636], [8.428, 3.182, 12.634], [9.073, 4.776, 11.726], [5.827, 4.775, 11.726], [6.472, 1.589, 15.387], [8.428, 1.588, 15.386], [9.063, 3.182, 14.471], [5.836, 3.182, 14.472], [1.287, 3.182, 18.133], [3.186, 3.182, 18.132], [3.873, 4.767, 17.222], [0.671, 4.738, 17.239], [1.29, 1.592, 20.88], [3.242, 1.591, 20.879], [3.873, 3.182, 19.958], [0.671, 3.182, 19.926], [1.29, 0.0, 18.131], [3.242, -0.0, 18.131], [3.873, 1.597, 17.222], [0.671, 1.626, 17.239], [1.29, 4.772, 20.88], [3.242, 4.773, 20.879], [3.882, 0.0, 19.965], [0.65, -0.0, 19.966], [6.473, 3.182, 18.133], [8.422, 3.182, 18.132], [9.073, 4.77, 17.22], [5.827, 4.771, 17.22], [6.472, 1.593, 20.881], [8.428, 1.594, 20.88], [9.073, 3.182, 19.962], [5.827, 3.182, 19.964], [6.472, 0.0, 18.131], [8.428, 0.0, 18.128], [9.073, 1.594, 17.22], [5.827, 1.593, 17.22], [6.472, 4.771, 20.881], [8.428, 4.77, 20.88], [9.063, 6.364, 19.965], [5.836, -0.0, 19.966]]}, "superlattice_after_relaxing": {"cell_A": [[10.362, 0.0, 0.0], [0.0, 6.364, 0.0], [0.0, 0.0, 21.796]], "symbols": ["Al", "N", "Al", "N", "Al", "N", "Al", "N", "Ga", "N", "Ga", "N", "Ga", "N", "Al", "N", "Ga", "N", "Ga", "N", "Ga", "N", "Ga", "N", "Al", "N", "Ga", "N", "Ga", "N", "Al", "N", "Al", "N", "Al", "N", "Al", "N", "Al", "N", "Ga", "N", "Ga", "N", "Ga", "N", "Al", "N", "Ga", "N", "Ga", "N", "Ga", "N", "Ga", "N", "Al", "N", "Ga", "N", "Ga", "N", "Al", "N", "Al", "N", "Ga", "N", "Ga", "N", "Ga", "N", "Ga", "N", "Ga", "N", "Ga", "N", "Ga", "N", "Ga", "N", "Ga", "N", "Ga", "N", "Ga", "N", "Ga", "N", "Ga", "N", "Ga", "N", "Ga", "N", "Al", "N", "Ga", "N", "Ga", "N", "Ga", "N", "Ga", "N", "Ga", "N", "Ga", "N", "Ga", "N", "Ga", "N", "Ga", "N", "Ga", "N", "Ga", "N", "Ga", "N", "Ga", "N", "Ga", "N", "Ga", "N"], "positions_A": [[1.308, -0.0, 1.802], [3.223, 0.036, 1.816], [3.876, 1.592, 0.924], [0.666, 1.559, 0.932], [1.303, 4.766, 4.505], [3.233, 4.767, 4.495], [3.848, 6.358, 3.609], [0.698, 6.323, 3.598], [1.301, 3.185, 1.811], [3.265, 3.148, 1.826], [3.881, 4.772, 0.919], [0.672, 4.807, 0.922], [1.298, 1.599, 4.496], [3.27, 1.596, 4.458], [3.874, 3.188, 3.613], [0.608, 3.224, 3.637], [6.449, 0.005, 1.796], [8.407, 0.001, 1.791], [9.063, 1.6, 0.911], [5.789, 1.631, 0.925], [6.451, 4.772, 4.5], [8.422, 4.741, 4.478], [9.083, 6.358, 3.606], [5.757, 6.361, 3.612], [6.455, 3.176, 1.808], [8.375, 3.18, 1.841], [9.061, 4.764, 0.909], [5.846, 4.734, 0.922], [6.461, 1.591, 4.491], [8.44, 1.621, 4.472], [9.057, 3.186, 3.605], [5.782, 3.184, 3.576], [1.307, 3.187, 7.209], [3.223, 3.22, 7.208], [3.862, 4.771, 6.301], [0.688, 4.738, 6.299], [1.298, 1.582, 9.903], [3.216, 1.583, 9.843], [3.851, 3.181, 9.001], [0.697, 3.147, 9.004], [1.301, 6.361, 7.212], [3.265, 6.326, 7.211], [3.881, 1.592, 6.314], [0.673, 1.626, 6.34], [1.301, 4.782, 9.909], [3.272, 4.78, 9.856], [3.877, 0.0, 8.998], [0.607, 0.035, 9.038], [6.449, 3.189, 7.21], [8.409, 3.186, 7.206], [9.071, 4.775, 6.311], [5.78, 4.807, 6.332], [6.464, 1.584, 9.897], [8.433, 1.554, 9.884], [9.085, 3.179, 9.02], [5.76, 3.18, 9.028], [6.454, 6.354, 7.208], [8.379, 6.357, 7.238], [9.059, 1.586, 6.318], [5.85, 1.555, 6.335], [6.463, 4.778, 9.899], [8.44, 4.807, 9.884], [9.059, 0.001, 9.005], [5.785, 0.0, 8.974], [1.294, 0.005, 12.636], [3.192, 0.0, 12.629], [3.866, 1.583, 11.702], [0.701, 1.553, 11.703], [1.296, 4.774, 15.38], [3.248, 4.773, 15.382], [3.878, 0.001, 14.459], [0.678, 0.004, 14.428], [1.296, 3.177, 12.63], [3.249, 3.182, 12.626], [3.878, 4.781, 11.716], [0.677, 4.809, 11.756], [1.297, 1.591, 15.384], [3.249, 1.592, 15.381], [3.889, 3.182, 14.464], [0.656, 3.18, 14.465], [6.479, 0.003, 12.643], [8.431, 6.368, 12.641], [9.092, 1.582, 11.717], [5.825, 1.585, 11.73], [6.476, 4.775, 15.387], [8.434, 4.775, 15.382], [9.081, 6.365, 14.469], [5.832, 0.0, 14.472], [6.477, 3.179, 12.634], [8.438, 3.177, 12.623], [9.077, 4.78, 11.726], [5.835, 4.778, 11.735], [6.477, 1.589, 15.387], [8.433, 1.589, 15.383], [9.068, 3.181, 14.466], [5.843, 3.182, 14.47], [1.294, 3.181, 18.128], [3.191, 3.18, 18.136], [3.876, 4.768, 17.225], [0.678, 4.738, 17.235], [1.304, 1.593, 20.879], [3.265, 1.593, 20.931], [3.875, 3.177, 19.965], [0.679, 3.179, 19.919], [1.295, 0.002, 18.127], [3.248, 0.003, 18.139], [3.878, 1.597, 17.221], [0.676, 1.627, 17.235], [1.294, 4.772, 20.869], [3.246, 4.773, 20.88], [3.885, 0.007, 19.977], [0.657, 0.004, 19.962], [6.477, 3.182, 18.129], [8.427, 3.182, 18.124], [9.079, 4.771, 17.216], [5.831, 4.773, 17.22], [6.466, 1.599, 20.887], [8.425, 1.598, 20.873], [9.079, 3.18, 19.953], [5.829, 3.182, 19.955], [6.476, 0.001, 18.133], [8.433, 0.001, 18.125], [9.079, 1.594, 17.216], [5.832, 1.592, 17.22], [6.475, 4.766, 20.876], [8.434, 4.767, 20.868], [9.067, 6.367, 19.963], [5.841, 0.001, 19.972]]}, "run_times": ["r²SCAN+rVV10 relaxation of a strained layer in VASP, 2 runs (32 atoms): 814 to 1,150 s each on 16 vCPUs (AMD EPYC, Intel Xeon).", "r²SCAN and HSE06 levels of a strained layer in VASP, 2 runs (32 atoms): 2,300 to 3,501 s each on 16 vCPUs (AMD EPYC, Intel Xeon).", "r²SCAN levels of a strained layer, without and with spin–orbit coupling, in VASP, 2 runs (32 atoms): 553 to 978 s each on 16 vCPUs (AMD EPYC).", "r²SCAN relaxation of the superlattice in VASP (128 atoms): 949 s on 60 vCPUs (AMD EPYC)."]}